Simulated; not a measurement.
{"formula": "SrCa3Sn4O12", "space_group": "Pm", "property": "second-order optical susceptibility", "method": {"name": "r²SCAN perturbation theory to third order, for the electrons at low frequency with the ions held", "program": "The DFT code, with our own scripts for the figures over directions", "known_error": "In our tests on 17 crystals with gaps over 1.5 eV in r²SCAN, a main entry was typically 15% from the one measured with infrared light and at worst 3 times it, in NaNO₂, and small entries were far rougher."}, "notes": ["The response has local fields but no excitons, and keeps r²SCAN's own gap, which is about 3.1 eV on its k-mesh, though a mesh can miss the band edges.", "d is half of χ⁽²⁾, in Voigt's notation with x, y and z along a, b and c. Symmetry, and Kleinman's at low frequency, gives the entries that aren't listed, and all change sign in the inverted crystal.", "A powder's d is Kurtz and Perry's root mean square over orientations, which ignores phase matching. The largest d is a size, without its sign.", "Miller's ratio is the powder's d over the cube of the mean linear susceptibility.", "Where a cation has a lone pair, as Pb, Bi and Sn can, r²SCAN can greatly overstate the polar distortion, as it did in PbTiO₃ and Sn₂P₂S₆.", "The values leave out spin–orbit coupling.", "The remaining notes are on the crystal's structure and ground state.", "The gap in r²SCAN is typically 20 to 30% too narrow, by our tests."], "structure": {"cell": {"a": 5.567, "b": 7.949, "c": 5.7, "beta": 90.04}, "sites": [["Sr", "1a", -0.0007, 0, 0.0026], ["Ca", "1a", 0.474, 0, 0.4919], ["Ca", "1b", 0.5001, 0.5, 0.5897], ["Ca", "1b", 0.9777, 0.5, 0.0977], ["Sn", "2c", 0.4888, 0.2528, 0.0423], ["Sn", "2c", 0.9898, 0.252, 0.5448], ["O", "1a", 0.5668, 0, 0.0809], ["O", "1a", 0.8897, 0, 0.561], ["O", "1b", 0.0889, 0.5, 0.5109], ["O", "1b", 0.3877, 0.5, 1.0008], ["O", "2c", 0.1962, 0.2086, 0.2527], ["O", "2c", 0.2927, 0.1997, 0.7427], ["O", "2c", 0.6938, 0.305, 0.3367], ["O", "2c", 0.7903, 0.3024, 0.8414]], "relaxed_in": "r²SCAN", "starting_structure": "a calculated one from the Materials Project"}, "values": {"powder_d_pm_per_V": 0.36, "largest_d_with_pump_and_harmonic_polarised_alike_pm_per_V": 0.49, "light_polarised_for_that_d": "at θ = 50° from z and φ = 79° from x", "d_pm_per_V": {"d32": -0.37, "d11": 0.31, "d33": -0.23, "d31": -0.21, "d13": -0.04, "d12": -0.03}, "refractive_indices_for_light_polarised": {"along b": 1.983, "at θ = 70° from z and φ = 0° from x": 1.99, "at θ = 20° from z and φ = 180° from x": 1.993}, "miller_ratio_pm_per_V": 0.014}, "ground_state": {"method": "r²SCAN", "program": "dft", "energy_above_hull_meV_per_atom": 8, "magnetic_order": "none"}, "run_times": {"this_property": ["r²SCAN DFPT Raman tensors and χ⁽²⁾ with their ground state (20 atoms, 18 k-points, 100-point k-mesh for the density and further k-points of its own for the field's response): 5.8 min on 16 vCPUs (Intel Xeon)."]}}